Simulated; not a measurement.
{"formula": "SrScSb", "space_group": "P4/nmm", "property": "relaxed structure and formation energy", "method": {"name": "r²SCAN+rVV10", "program": "dft"}, "notes": ["A learned potential took the relaxation's first steps, and DFT finished it. No distortion of lower symmetry was looked for, except any that an order of spins or orbitals brings, so the crystal may be unstable against one.", "The values with spin–orbit coupling rest on a further run, with no atom moved and the spins started along c. All the others leave it out.", "The hull is built from a list of measured and predicted phases of these elements, in the same method. Most of those were relaxed by a learned potential and then loosely by DFT, which in a few left the potential's cell as it was.", "In our tests the cohesive energies of 22 transition metals missed by 0.4 eV per atom on average, and a compound carries its elements' errors in proportion.", "The states at the Fermi level are averaged over about 0.1 eV.", "Our list of phases has no other structure of this formula, so none was compared.", "r²SCAN+rVV10 can give a metal moments that are too large, or that the real one lacks, and can choose the wrong order."], "structure": {"origin_choice": 2, "cell": {"a": 4.599, "c": 8.46}, "sites": [["Sr", "2c", 0.25, 0.25, 0.3492], ["Sc", "2a", 0.75, 0.25, 0], ["Sb", "2c", 0.25, 0.25, 0.7603]], "relaxed_in": "r²SCAN+rVV10", "before_relaxation": {"source": "a calculated one from the Alexandria database", "space_group": "P4/nmm", "origin_choice": 2, "cell": {"a": 4.599, "c": 8.621}, "sites": [["Sr", "2c", 0.25, 0.25, 0.3466], ["Sc", "2a", 0.75, 0.25, 0], ["Sb", "2c", 0.25, 0.25, 0.7657]]}}, "values": {"formation_energy_eV_per_atom": -0.959, "energy_above_hull_meV_per_atom": 60, "cohesive_energy_eV_per_atom": 3.94, "band_gap_eV": 0.0, "states_at_fermi_level_per_eV_per_atom": 0.62, "unenhanced_sommerfeld_coefficient_mJ_per_K2_per_mol_of_atoms": 1.46, "density_g_per_cm3": 4.72, "volume_Å3_per_atom": 29.83, "magnetic_order": "ferromagnetic", "kind_of_order_is_decided_in_this_method": true, "net_moment_μB_per_formula_unit": 1.73, "formation_energy_with_spin_orbit_eV_per_atom": -0.958, "band_gap_with_spin_orbit_eV": 0.0, "states_at_fermi_level_with_spin_orbit_per_eV_per_atom": 0.62, "dimensions_of_bonding": 3, "is_polar": false, "nearest_neighbours_Å": {"Sc–Sb": 3.07, "Sr–Sb": 3.38}, "neighbours": {"Sr": "5 Sb (4 at 3.38 and 1 at 3.48 Å), 4 Sc at 3.74 Å and 4 Sr at 4.13 Å", "Sc": "4 Sb at 3.07 Å, 4 Sc at 3.25 Å and 4 Sr at 3.74 Å", "Sb": "4 Sc at 3.07 Å and 5 Sr (4 at 3.38 and 1 at 3.48 Å)"}, "lowest_mixture_of_other_formulas": [{"formula": "Sr5Sb3", "space_group": "P6_3/mcm", "share_of_atoms": 0.533, "formation_energy_eV_per_atom": -1.224, "structure_is_from": "the Materials Project"}, {"formula": "Sc2Sb", "space_group": "P4/nmm", "share_of_atoms": 0.4, "formation_energy_eV_per_atom": -0.915, "structure_is_from": "the Materials Project"}, {"formula": "Sc", "share_of_atoms": 0.067}], "energy_above_that_mixture_meV_per_atom": 60}, "notes_on_the_results": {"notes": ["The formation energy is relative to fcc Sr (ferromagnetic in r²SCAN+rVV10, unlike the real metal; the moments lower that metal by about 8 meV per Sr atom), hcp Sc (ferromagnetic in r²SCAN+rVV10, unlike the real metal; the moments lower that metal by about 40 meV per Sc atom) and rhombohedral Sb."], "on_the_method": {"known_error": "On compounds with a large volume per atom in our tests, it missed measured formation enthalpies by 0.06 eV per atom and volumes by 1.7% on average. Its competing phases and elements may have used any of our builds. Put on one zero, their energies agreed within 0.13 meV per atom in nine of ten, but about one magnetic run in fifty ended in another state."}}, "run_times": {"relaxation_and_ground_state": ["The learned potential PET-MAD, first guess at the structure, which DFT may not use (6 atoms): 12 s on 4 vCPUs (AMD EPYC).", "r²SCAN+rVV10 single point, 7 runs (6 atoms): from 8 s (294 k-points, light settings) to 55 s (512 k-points, spin-polarised) on 4 vCPUs (Intel Xeon), summing to 3.3 min.", "r²SCAN+rVV10 single point, 8 runs (spin-polarised): from 10 s (12 atoms, 144 k-points, light settings) to 45 s (24 atoms, 90 k-points, light settings) on 16 vCPUs (Intel Xeon), summing to 2.4 min.", "r²SCAN+rVV10 relaxation, 4 runs (spin-polarised): from 17 s (6 atoms, 192 k-points, 5 steps) to 28 s (12 atoms, 147 k-points, 5 steps) on 16 vCPUs (Intel Xeon), summing to 89 s.", "r²SCAN+rVV10 single point (6 atoms, 294 k-points, spin-polarised, light settings): 2.4 min on 4 vCPUs (Intel Xeon).", "r²SCAN+rVV10 single point with band energies (6 atoms, 512 k-points, bands at 126 k-points, spin-polarised): 20 s on 16 vCPUs (Intel Xeon).", "r²SCAN+rVV10 single point with density of states (6 atoms, 128 k-points, 1,024-point k-mesh for the density of states, spin-polarised): 16 s on 16 vCPUs (Intel Xeon).", "r²SCAN+rVV10+SOC single point with density of states (6 atoms, 128 k-points, 1,024-point k-mesh for the density of states): 29 s on 16 vCPUs (Intel Xeon).", "Together these used 1.7 vCPU-hours."]}}